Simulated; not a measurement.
{"formula": "C24H24N2O12", "space_group": "P-1", "property": "Bader charges", "method": {"name": "r²SCAN+rVV10, with Bader's analysis of the density", "program": "our DFT code", "known_error": "In our tests on over 100 crystals, our DFT code's and VASP's mean charges of an element differed by 0.01 e in the median, and by about 0.3 e at most, in perchlorates, where our DFT code's match a calculation with all the electrons."}, "notes": ["Sites are numbered by element in the order of the structure's list, and are given only where an element's atoms differ by 0.05 e or more.", "A Bader charge is not an oxidation state: in a salt it's usually smaller, and in an alloy it also counts how the atoms share the space.", "Our own script averages the atoms' charges, and gives any maximum of the density on a bond between two like atoms of a non-metal or metalloid to those atoms."], "caution": "The crystal's structure or ground state is in some doubt; see the notes after the results.", "structure": {"cell": {"a": 7.356, "b": 8.595, "c": 8.789, "alpha": 81.16, "beta": 73.56, "gamma": 80.25}, "sites": [["C", "2i", -0.001, 0.2424, 0.164], ["C", "2i", 0.0478, 0.2065, 0.0079], ["C", "2i", 0.0797, 0.3619, 0.2032], ["C", "2i", 0.1811, 0.2871, 0.8897], ["C", "2i", 0.2128, 0.4432, 0.0843], ["C", "2i", 0.236, 0.2447, 0.7239], ["C", "2i", 0.263, 0.4057, 0.9283], ["C", "2i", 0.26, 0.9617, 0.3478], ["C", "2i", 0.3297, 0.9269, 0.1927], ["C", "2i", 0.4448, 0.1693, 0.2958], ["C", "2i", 0.4621, 0.0169, 0.0836], ["C", "2i", 0.4814, 0.8593, 0.8613], ["H", "2i", -0.0186, 0.1173, 0.9768], ["H", "2i", 0.0776, 0.6347, 0.5769], ["H", "2i", 0.1368, 0.9381, 0.737], ["H", "2i", 0.1588, 0.8957, 0.4372], ["H", "2i", 0.2638, 0.5579, 0.239], ["H", "2i", 0.2571, 0.1087, 0.5168], ["H", "2i", 0.2788, 0.8296, 0.1595], ["H", "2i", 0.3107, 0.4857, 0.4866], ["H", "2i", 0.3669, 0.4686, 0.8381], ["H", "2i", 0.4196, 0.63, 0.4042], ["H", "2i", 0.3834, 0.7818, 0.9386], ["H", "2i", 0.4824, 0.2623, 0.3465], ["O", "2i", 0.0412, 0.4008, 0.3527], ["O", "2i", 0.127, 0.8317, 0.7135], ["O", "2i", 0.1584, 0.1347, 0.6943], ["O", "2i", 0.2933, 0.5567, 0.1222], ["O", "2i", 0.2967, 0.5896, 0.4237], ["O", "2i", 0.358, 0.3155, 0.6163], ["N", "2i", 0.3186, 0.0808, 0.3959]], "relaxed_in": "r²SCAN+rVV10", "starting_structure": "a measured one from the Crystallography Open Database"}, "values": {"mean_charges_e": {"C": 0.37, "H": 0.37, "O": -1.25, "N": -1.38}, "charges_of_unlike_sites_e": {"C1": 0.55, "C2": -0.02, "C3": 0.59, "C4": -0.01, "C5": 0.58, "C6": 1.67, "C7": 0.0, "C8": 0.5, "C9": 0.02, "C10": 0.51, "C11": 0.01, "C12": 0.02, "H1": 0.05, "H2": 0.64, "H3": 0.64, "H4": 0.15, "H5": 0.64, "H6": 0.57, "H7": 0.12, "H8": 0.63, "H9": 0.08, "H10": 0.64, "H11": 0.13, "H12": 0.15, "O1": -1.21, "O2": -1.23, "O3": -1.28, "O4": -1.22, "O5": -1.26, "O6": -1.3}, "mean_basin_volumes_Å3": {"C": 8.8, "H": 3.6, "O": 16.4, "N": 13.5}}, "ground_state": {"method": "r²SCAN+rVV10", "program": "our DFT code", "energy_above_hull_meV_per_atom": 185, "magnetic_order": "none"}, "notes_on_the_results": {"notes": ["The remaining notes are on the crystal's structure and ground state.", "Its volume ends 7% smaller than in the measured structure from which it began. The calculation leaves out thermal and zero-point expansion.", "In our tests on crystals of molecules, so narrow a gap in r²SCAN+rVV10 was typically 25 to 40% narrower than HSE06's, which may itself be too narrow."]}, "run_times": {"this_property": ["Our DFT code, r²SCAN+rVV10 single point with Bader charges (62 atoms, 80 k-points): 35 s on 16 vCPUs (AMD EPYC)."]}}